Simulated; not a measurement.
{"formula": "SrCuAs", "space_group": "P6_3/mmc", "property": "point defect", "of": {"defect": "interstitial H"}, "method": {"name": "DD-RSH-CAM supercell at one k-point, with the atoms held where r²SCAN left them after a search in PBEsol, and corrected for its size", "program": "VASP 6.6.1, with our DFT code for the band gap and the permittivities, and pydefect 0.10.1 for the correction", "known_error": "Hydrogen's levels were 0.13 eV from measured ones on average in eight semiconductors."}, "notes": ["Charges from +1 to −1 were calculated, in a supercell of 48 atoms whose images lie 11.2 Å apart. There, at one mean-value k-point, away from Γ, VASP relaxed eleven defect structures with PBEsol, and then, with r²SCAN, the best at each charge that the defect held. A relaxation stops, often at its first step in the second functional, once it is predicted to gain under 4 meV more in the first or 8 meV in the second, and that gain is counted. One that runs out of steps may have up to 50 meV left. The size correction (after Kumagai and Oba) uses a static permittivity of 16.5 to 19.2 by axis.", "A shallow level's depth isn't the hybrid's own, since the model takes its mass and permittivity from the study in r²SCAN."], "caution": "Some of these results are doubtful; see the notes after them.", "structure": {"cell": {"a": 4.248, "c": 8.566}, "sites": [["Sr", "2a", 0, 0, 0], ["Cu", "2c", "1/3", "2/3", 0.25], ["As", "2d", "1/3", "2/3", 0.75]], "relaxed_in": "r²SCAN", "starting_structure": "a calculated one from the Materials Project"}, "values": {"host_band_gap_eV": 0.64, "stable_charges": [0, -1], "transition_levels": [{"charges": "0/-1", "above_valence_band_eV": 0.0, "below_conduction_band_eV": 0.64, "kind": "shallow acceptor"}]}, "ground_state": {"method": "r²SCAN", "program": "our DFT code", "energy_above_hull_meV_per_atom": 0, "magnetic_order": "none"}, "notes_on_the_results": {"notes": ["VASP then ran DD-RSH-CAM on two of the defect's structures and on the perfect cell, with the atoms held. Those are the states that were stable in r²SCAN or might become so, and the hybrid hasn't tested any other charge. The valence-band top is the perfect cell's highest level, moved by r²SCAN's step from its k-point to the true top, and the gap of 0.6 eV is DD-RSH-CAM's by our DFT code. DD-RSH-CAM's share of exact exchange falls from 100% at short range to 8% at long range, which is the inverse of the crystal's electronic permittivity, and is half way between at 0.4 Å. In our tests DD-RSH-CAM gives Cu₂O its measured gap, but makes those of CuCl, CuBr and CuI 0.5 to 0.8 eV too wide.", "As the Fermi level rises through the gap, the defect's charge goes from 0 to −1. (0/−1) is shallow: no deeper state of its hole was found, and a hydrogen-like model with a calculated band mass of 0.22 free-electron masses binds it by under 0.01 eV. No positive state was found to be stable in the gap.", "Counting from the valence-band top, the study from r²SCAN's energies, in HSE06's gap of 0.5 eV, has (0/−1) shallow, under 0.01 eV from the valence-band top by a hydrogen-like model.", "At a charge of −1, it has 1 Cu at 1.62 Å and 3 Sr at 2.40 Å.", "In DD-RSH-CAM some of the charge is in a band at a charge of 0, so that state is left out.", "These further numbers aren't settled. A state at a charge of 0 isn't counted, since some of the charge is in a band. If it is counted, then by DD-RSH-CAM's own states, at 0 and −1, (0/−1) lies 0.22 eV inside the valence band. The energy of so spread a hole depends on the cell. At its one k-point, the perfect crystal's highest filled level lies 0.48 eV below the valence-band top, and the hole gains up to 0.16 eV by exchange with itself.", "Only its likeliest places were calculated, so a lower one may have been missed. With so narrow a gap in r²SCAN the bands are far from parabolic, so the band mass is rough, and so is a shallow level's depth. Only the nearest neighbours are listed, so longer bonds may be left out.", "The remaining notes are on the crystal's structure and ground state.", "In r²SCAN, a gap as narrow as this crystal's is often half the real one, or less."]}, "run_times": {"this_property": ["Our DFT code, r²SCAN DFPT permittivity and Born charges with their ground state (6 atoms, 405 k-points, further k-points of its own for the field's response): 56 s on 16 vCPUs (AMD EPYC).", "Our DFT code, RPA@r²SCAN dielectric matrix at one q-point with its ground state (6 atoms, 4 k-points, 1,201 empty bands, 150 eV screening cutoff): 12 s on 16 vCPUs (AMD EPYC).", "Our DFT code, DD-RSH-CAM single point (6 atoms, 196 k-points): 50 s on 16 vCPUs (AMD EPYC).", "Our DFT code, DD-RSH-CAM's screened stand-in single point with band energies, 2 runs (6 atoms, 196 k-points): 49 s (bands at 1 k-point) and 66 s (bands at 3 k-points) on 16 vCPUs (AMD EPYC).", "Our DFT code, r²SCAN single point (6 atoms, 81 k-points): 6 s on 4 vCPUs (AMD EPYC).", "Our DFT code, HSE06 single point with band energies, 2 runs (6 atoms, 196 k-points): 44 s (bands at 3 k-points) and 57 s (bands at 1 k-point) on 16 vCPUs (AMD EPYC).", "Our DFT code, r²SCAN single point with band energies (6 atoms, 196 k-points, bands at 4 k-points): 8 s on 4 vCPUs (AMD EPYC).", "Our DFT code, r²SCAN DFPT Γ-point phonons, permittivity and Born charges with their ground state (6 atoms, 405 k-points, further k-points of its own for the field's response): 66 s on 16 vCPUs (AMD EPYC).", "pydefect, finite-size charge corrections, 12 runs: 2 s each on 4 vCPUs, summing to 24 s.", "Its runs, timed or not, include those on the perfect crystal, and the semilocal search for the defect's structures."]}}